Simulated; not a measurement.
{"material": "Pd5TlSe", "space_group": "P4/mmm (123)", "method": "Plane-wave PAW DFT in our DFT code, on a perfect, fully ordered crystal, which may really be disordered, or stable only at another pressure or temperature. The main method, r²SCAN, relaxed it at 0 K within its space group, and searched its primitive cell for a lower electronic or magnetic state. Its Fermi surface is in r²SCAN, PBEsol, LAK (the meta-GGA of Lebeda, Aschebrock and Kümmel), HSE06 and r²SCAN with spin–orbit coupling, all from that structure and any moments, with no further search. Spin–orbit coupling is left out unless it's named. The interpolated bands were cut into sheets at a row of energies, for a thermal mean at 295 K, and Chambers's formula was summed over the electrons' semiclassical orbits on them, without magnetic breakdown. Except in any section on phonons, the scattering isn't calculated. Every state is assumed to have either the same mean free path λ or the same relaxation time, whose size then cancels from the weak-field Hall coefficient.", "definitions": "The Hall tensor R is that of E = (R B) × J, and is negative for electrons. Its mean is a third of its trace. The Hall density is 1/|eR|, from that mean, and counts the carriers only for a single round pocket. ρλ is the resistivity times an equal path, and its mean is that of the mean conductivity. The Hall mobility is the size of the mean R over the mean resistivity, so in an anisotropic metal it mixes directions. It's left out where the anisotropy is extreme, or puts it above the mobility for every choice of axes. The ballistic conductance is per area of the named plane. x lies along a, y in the plane of a and b, and z at right angles to both.", "tests": "Our tests, as shares of a Hall tensor's largest component (or of 0.5e-10 m³/C, if that is more), for assumed scattering: in the main method, finer meshes and sheets moved about 4,000 metals' tensors at 0 K by a median 0.3%, about one in 100 by over 10%, and the worst by 56%. Our own sum over the triangles stands in for the orbits where the usual sheets failed, where ρλ differs over tenfold between directions, or where the tensors at 0 and 295 K lie very far apart. In PBEsol, VASP with BoltzTraP2 repeated 131 cells of up to 8 atoms within a median 2.5% for equal paths and 5% for equal times, though a tenth were over about 20% off, and the worst 73%. The finer settings moved the mean transverse magnetoresistance at 100 T nm by a median 0.3% of itself and up to 20%, where it's over 0.001%. HSE06's k-mesh is twice as coarse as the others', and neither it nor the phonons' meshes were tested.", "lab_check": "Our Hall coefficients missed their lab check, which was fixed beforehand for equal paths. In 15 nonmagnetic compounds at room temperature, two of them silicides and none an aluminide, the main method's differed from the measured ones by a median 59%, with one sign wrong, and 5 of 14 elements' signs were wrong too. For equal times the compounds' differed by 57%, with no sign wrong. With the phonons' own scattering they differed by 39%, with no sign wrong, in the 14 that gave a value. Most of the measurements are of films or were read off figures, and three doubtful ones were left out. Other studies of three of our worst misses, which we looked for only afterwards, differ from those used by up to tenfold and lie nearer to ours, so these figures may overstate our errors up to twofold.", "series": ["Crystals in P4/mmm with 1+4 Pd, 1 Se and 1 X in the primitive cell: Hall coefficients", "Crystals in P4/mmm with 1+4 Pd, 1 Tl and 1 X in the primitive cell: Hall coefficients"], "with_the_phonons'_scattering": "Its phonons weren't calculated, so its stability is unchecked too.", "Hall_coefficient_at_295_K_for_assumed_scattering_1e-10_m3_C": {"r²SCAN": {"equal_mean_free_paths": {"field along a": -3.69, "field along c": -3.96, "mean": -3.78}, "equal_relaxation_times": {"field along a": -0.365, "field along c": -4.03, "mean": -1.59}}, "PBEsol": {"equal_mean_free_paths": {"field along a": -2.01, "field along c": -4.35, "mean": -2.79}, "equal_relaxation_times": {"field along a": 0.845, "field along c": -4.09, "mean": -0.8}}, "LAK": {"equal_mean_free_paths": {"field along a": -6.59, "field along c": -1.36, "mean": -4.85}, "equal_relaxation_times": {"field along a": -2.83, "field along c": -3.27, "mean": -2.98}}, "HSE06": {"equal_mean_free_paths": {"field along a": -7.14, "field along c": -0.637, "mean": -4.97}, "equal_relaxation_times": {"field along a": -3.35, "field along c": -2.32, "mean": -3.0}}, "r²SCAN with spin–orbit coupling": {"equal_mean_free_paths": {"field along a": -3.89, "field along c": -3.96, "mean": -3.91}, "equal_relaxation_times": {"field along a": -0.074, "field along c": -3.55, "mean": -1.23}}}, "its_mean_for_equal_paths": {"sign": "All 5 methods with a value have it negative, though they share that assumption.", "range_across_methods_1e-10_m3_C": 2.18, "as_percent_of_their_mean_size": 54.0}, "from_that_mean": {"r²SCAN": {"sign": "as of electrons", "Hall_density_1e22_per_cm3": 1.65, "Hall_density_per_atom": 0.279, "Hall_mobility_for_each_nm_of_path_cm2_V_s": 1.95}, "PBEsol": {"sign": "as of electrons", "Hall_density_1e22_per_cm3": 2.24, "Hall_density_per_atom": 0.378, "Hall_mobility_for_each_nm_of_path_cm2_V_s": 1.48}, "LAK": {"sign": "as of electrons", "Hall_density_1e22_per_cm3": 1.29, "Hall_density_per_atom": 0.217, "Hall_mobility_for_each_nm_of_path_cm2_V_s": 2.31}, "HSE06": {"sign": "as of electrons", "Hall_density_1e22_per_cm3": 1.25, "Hall_density_per_atom": 0.212, "Hall_mobility_for_each_nm_of_path_cm2_V_s": 2.38}, "r²SCAN with spin–orbit coupling": {"sign": "as of electrons", "Hall_density_1e22_per_cm3": 1.6, "Hall_density_per_atom": 0.269, "Hall_mobility_for_each_nm_of_path_cm2_V_s": 2.01}}, "by_band_in_r²SCAN_for_equal_paths": {"about": "The bands near the Fermi level, upwards in energy, but for those with next to no part. Two that a screw axis sticks together on a face of the zone count as one.", "bands": [{"percent_of_the_conductivity": 0.5, "part_of_the_mean_Hall_coefficient_1e-10_m3_C": 0.3}, {"percent_of_the_conductivity": 95.9, "part_of_the_mean_Hall_coefficient_1e-10_m3_C": -3.12}, {"percent_of_the_conductivity": 3.5, "part_of_the_mean_Hall_coefficient_1e-10_m3_C": -0.964}]}, "magnetoresistance": {"about": "The rise of the resistivity in a field, in % and to no finer than 0.001, for equal paths. It depends only on the field times the path. A mean is over fields and currents along x, y and z. These values have no lab check.", "transverse_mean": {"r²SCAN": {"100 T nm": 1.2, "1000 T nm": 37.0}, "PBEsol": {"100 T nm": 1.0, "1000 T nm": 33.0}, "LAK": {"100 T nm": 1.4, "1000 T nm": 41.0}, "HSE06": {"100 T nm": 1.4, "1000 T nm": 40.0}, "r²SCAN with spin–orbit coupling": {"100 T nm": 1.1, "1000 T nm": 36.0}}, "longitudinal_mean": {"r²SCAN": {"100 T nm": 0.71, "1000 T nm": 19.0}, "PBEsol": {"100 T nm": 0.63, "1000 T nm": 18.0}, "LAK": {"100 T nm": 0.65, "1000 T nm": 16.0}, "HSE06": {"100 T nm": 0.61, "1000 T nm": 15.0}, "r²SCAN with spin–orbit coupling": {"100 T nm": 0.71, "1000 T nm": 18.0}}, "in_r²SCAN_at_100_T_nm": {"field along x": {"current along x": 0.67, "current along y": 1.1, "current along z": 1.5}, "field along y": {"current along x": 1.1, "current along y": 0.67, "current along z": 1.5}, "field along z": {"current along x": 0.91, "current along y": 0.91, "current along z": 0.79}}}, "Fermi_surface": {"r²SCAN": {"rho_lambda_1e-16_ohm_m2": {"along a": 19.4, "along c": 19.3, "mean": 19.3}, "mean_speed_1e5_m_s": 4.64, "ballistic_conductance_1e15_S_m2": {"(001)": 0.365, "(100)": 0.357, "(110)": 0.4, "(101)": 0.382, "(111)": 0.398}}, "PBEsol": {"rho_lambda_1e-16_ohm_m2": {"along a": 18.9, "along c": 18.8, "mean": 18.9}, "mean_speed_1e5_m_s": 4.7, "ballistic_conductance_1e15_S_m2": {"(001)": 0.382, "(100)": 0.371, "(110)": 0.41, "(101)": 0.392, "(111)": 0.404}}, "LAK": {"rho_lambda_1e-16_ohm_m2": {"along a": 20.7, "along c": 21.5, "mean": 21.0}, "mean_speed_1e5_m_s": 4.49, "ballistic_conductance_1e15_S_m2": {"(001)": 0.317, "(100)": 0.324, "(110)": 0.369, "(101)": 0.35, "(111)": 0.374}}, "HSE06": {"rho_lambda_1e-16_ohm_m2": {"along a": 20.5, "along c": 21.9, "mean": 20.9}, "mean_speed_1e5_m_s": 5.34, "ballistic_conductance_1e15_S_m2": {"(001)": 0.312, "(100)": 0.327, "(110)": 0.371, "(101)": 0.352, "(111)": 0.377}}, "r²SCAN with spin–orbit coupling": {"rho_lambda_1e-16_ohm_m2": {"along a": 19.5, "along c": 19.4, "mean": 19.5}, "mean_speed_1e5_m_s": 4.54, "ballistic_conductance_1e15_S_m2": {"(001)": 0.363, "(100)": 0.355, "(110)": 0.397, "(101)": 0.379, "(111)": 0.395}}}, "at_0_K": {"Hall_coefficient_1e-10_m3_C": {"r²SCAN": {"equal_mean_free_paths": {"field along a": -3.39, "field along c": -4.57, "mean": -3.79}, "equal_relaxation_times": {"field along a": -0.466, "field along c": -4.21, "mean": -1.72}}}, "largest_change_of_a_component_with_finer_meshes_and_sheets_in_r²SCAN": {"equal_mean_free_paths": {"1e-10_m3_C": 0.008, "percent_of_the_largest_component": 0.2}, "equal_relaxation_times": {"1e-10_m3_C": 0.013, "percent_of_the_largest_component": 0.3}}}, "copper_calculated_likewise": {"Hall_coefficient_at_295_K_1e-10_m3_C": {"with_the_phonons'_scattering": {"r²SCAN": -0.399, "PBEsol": -0.389, "RPBE": -0.477}, "equal_mean_free_paths": {"r²SCAN": -0.357, "PBEsol": -0.358, "LAK": -0.35, "HSE06": -0.375}, "equal_relaxation_times": {"r²SCAN": -0.452, "PBEsol": -0.453, "LAK": -0.444, "HSE06": -0.472}}, "transverse_magnetoresistance_at_100_T_nm_percent": {"r²SCAN": 0.027, "PBEsol": 0.027, "LAK": 0.027, "HSE06": 0.028}}, "structure_in_r²SCAN": {"conventional_cell": {"lengths_A": [4.0705, 4.0705, 7.1298], "angles_deg": [90.0, 90.0, 90.0]}, "primitive_vectors_A": [[4.0705, 0.0, 0.0], [0.0, 4.0705, 0.0], [0.0, 0.0, 7.1298]], "fractional_sites": [["Pd", 0.0, 0.0, 0.0], ["Pd", 0.0, 0.5, 0.2845], ["Pd", 0.5, 0.0, 0.2845], ["Pd", 0.0, 0.5, 0.7155], ["Pd", 0.5, 0.0, 0.7155], ["Tl", 0.5, 0.5, 0.0], ["Se", 0.0, 0.0, 0.5]]}, "run_times": ["r²SCAN relaxation of the crystal, with a search for lower electronic states, in our DFT code (7 atoms): 90 s on 32 vCPUs (Intel Xeon).", "r²SCAN Fermi sheets at 295 K, with their orbits in a magnetic field, in our DFT code (7 atoms): 100 s on 16 vCPUs (Intel Xeon).", "r²SCAN Fermi sheets at 0 K, with their orbits in a magnetic field, in our DFT code, 2 runs (7 atoms): 24 to 26 s each on 16 vCPUs (AMD EPYC, Intel Xeon).", "PBEsol Fermi sheets at 295 K, with their orbits in a magnetic field, in our DFT code (7 atoms): 673 s on 16 vCPUs (Intel Xeon).", "LAK Fermi sheets at 295 K, with their orbits in a magnetic field, in our DFT code (7 atoms): 49 s on 16 vCPUs (AMD EPYC).", "HSE06 Fermi sheets at 295 K, with their orbits in a magnetic field, in our DFT code (7 atoms): 64 s on 16 vCPUs (AMD EPYC).", "r²SCAN with spin–orbit coupling Fermi sheets at 295 K, with their orbits in a magnetic field, in our DFT code (7 atoms): 99 s on 16 vCPUs (AMD EPYC)."]}